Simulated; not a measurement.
{"formula": "Y6PdTe5", "space_group": "C2/m", "property": "electric field gradients and quadrupole couplings", "method": {"name": "r²SCAN+rVV10", "program": "our DFT code", "known_error": "In our tests on 74 crystals, 83 quadrupole couplings of various elements lay typically 10% from the measured ones, and within 25% four times in five, though small ones can be far off."}, "notes": ["The gradients are for atoms at rest. Vzz is the tensor's principal value of largest size. A coupling is the size of eQVzz/h, for the isotope's tabulated quadrupole moment Q (Stone, IAEA, INDC(NDS)-0833, 2021). A site's number counts its element's sites in the structure's order.", "Spin–orbit coupling is left out, which can move the gradients at and beside Te. In our tests it moved some heavy elements' by next to nothing, and Bi's in Bi₂Se₃ by over half.", "The gradient at Pd is what is left of large parts that cancel. In our repeats of gradients over 0.3 × 10²¹ V/m² that passed our other checks, our DFT code's and VASP's sizes differed by over a quarter at 3 of 36 sites of Pd and 12 of 55 of Pt."], "caution": "Some of these results are doubtful; see the notes after them.", "structure": {"cell": {"a": 7.517, "b": 12.996, "c": 7.482, "beta": 109.63}, "sites": [["Pd", "2a", 0, 0, 0], ["Y", "4i", 0.224, 0, 0.7608], ["Y", "8j", 0.2256, 0.1518, 0.2271], ["Te", "2d", 0, 0.5, 0.5], ["Te", "4g", 0, 0.3359, 0], ["Te", "4h", 0, 0.1801, 0.5]], "relaxed_in": "r²SCAN+rVV10", "starting_structure": "a guess, made by putting other elements into a known structure and scaling its cell"}, "values": {"sites": {"Pd": {"Vzz_1e21_V_per_m2": -5.7, "asymmetry": 0.72, "Vzz_axis": "towards a neighbouring Y", "isotope": "105Pd", "quadrupole_coupling_size_MHz": 90.9, "highest_NQR_line_MHz": 25.2}, "Y1": {"Vzz_1e21_V_per_m2": -4.22, "asymmetry": 0.07}, "Y2": {"Vzz_1e21_V_per_m2": -3.58, "asymmetry": 0.08}, "Te1": {"Vzz_1e21_V_per_m2": 8.43, "asymmetry": 0.35}, "Te2": {"Vzz_1e21_V_per_m2": -0.78, "asymmetry": 0.81}, "Te3": {"Vzz_1e21_V_per_m2": -4.95, "asymmetry": 0.15}}}, "ground_state": {"method": "r²SCAN+rVV10", "program": "our DFT code", "energy_above_hull_meV_per_atom": 0, "magnetic_order": "none"}, "notes_on_the_results": {"notes": ["By Löwdin's projections, Pd's d orbitals hold 9.16 electrons, and dxy + dx²−y² − (dxz + dyz)/2 − dz² is 0.00, with z along the axis of Vzz. These counts move charge from anions to cations, so they compare only between sites with like neighbours, and to about 0.03 electron. A positive imbalance makes Vzz more positive, but uneven p orbitals, which aren't counted, often outweigh it.", "At Y1, Y2, Te1, Te2 and Te3, a coarser mesh of k-points may change the gradient by up to a quarter, or by 0.04 × 10²¹ V/m² where it is small.", "Where the asymmetry is near 1, Vzz's sign and axis say little."]}, "run_times": {"this_property": ["Our DFT code, r²SCAN+rVV10 single point with electric field gradients, 2 runs (12 atoms): 20 s (288 k-points) and 34 s (576 k-points) on 16 vCPUs.", "Our DFT code, r²SCAN+rVV10 single point (12 atoms, 288 k-points): 29 s on 16 vCPUs (AMD EPYC).", "Together these used 22 vCPU-minutes."]}}